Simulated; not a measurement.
{"formula": "FeGa4Al", "space_group": "I4/mcm", "property": "surface energy and work function", "of": {"face": "(1 0 1)", "termination": "half a plane of Ga2Al, with Ga at 1.06 Å beneath it as cut"}, "method": {"name": "r²SCAN on a slab", "program": "dft", "known_error": "In our r²SCAN tests on four faces of Fe and Ni, work functions were 0.25 to 1.0 eV too low, and Fe's mean surface energy matched measurement; other magnets' are untested."}, "notes": ["The slab was started in the crystal's magnetic order, and no other was tried at the face.", "The surface stress is rough: in our test on one face of a metal, it went from 0.8 to 1.9 N/m with the mesh and the thickness.", "The moments are sizes, for each element's outermost atoms, however deep those lie. Each is within a sphere whose radius is about 0.4 of its atom's shortest bond, so a change in that bond at the face changes the value by that alone.", "The cut leaves half of one plane on each side, and a face that ends in a whole plane can have very different values.", "The cut breaks 16.6 Ga–Ga (2.64 to 2.80 Å), 11.1 Fe–Ga (2.59 Å), 11.1 Ga–Al (2.76 Å) and 2.8 Fe–Al (2.40 Å) bonds per nm², for the two new faces together.", "The slab is bare and stoichiometric. A learned potential (PET-OMat) chose its cut and starting positions, from which r²SCAN relaxed it. A reconstruction may have been missed, and no other thickness was tried.", "The remaining notes are on the crystal's structure and ground state.", "r²SCAN puts the magnetic metals Cr, Fe and Co too low in energy beside many of their compounds, so one that has been made can seem unstable, most of all where that element is among its competing phases.", "r²SCAN can give a metal moments that are too large, or that the real one lacks, and can choose the wrong order."], "caution": "Some of these results are doubtful; see the notes after them.", "structure": {"cell": {"a": 6.287, "c": 9.59}, "sites": [["Fe", "4a", 0, 0, 0.25], ["Ga", "16l", 0.1541, 0.6541, 0.1446], ["Al", "4c", 0, 0, 0]], "relaxed_in": "r²SCAN", "starting_structure": "a calculated one from the Alexandria database", "slab": {"atoms": 48, "thickness_A": 10.5, "surface_cell": {"a": 6.29, "b": 11.47, "gamma": 90.0}}}, "values": {"surface_energy_J_per_m2": 1.11, "work_function_eV": 4.37, "tensile_surface_stress_averaged_over_directions_N_per_m": 0.6, "outer_atoms_move_out_from_slab_middle_A": {"Ga": {"least": -0.41, "greatest": -0.27}, "Al": -0.1}, "moment_within_spheres_of_topmost_atoms_μB": {"Fe": 2.25}, "their_moment_within_spheres_in_the_crystal_μB": {"Fe": 1.74}}, "ground_state": {"method": "r²SCAN", "program": "dft", "energy_above_hull_meV_per_atom": 49, "magnetic_order": "ferromagnetic"}, "notes_on_the_results": {"notes": ["Relaxing forms new Ga–Ga bonds of 2.81 Å in place of severed ones.", "It moves Ga atoms by up to 1.8 Å, so the values are of a face that has rearranged, and may no longer end as it was cut.", "Another cut of this face gives 1.1 J/m²."]}, "run_times": {"this_property": ["The learned potential PET-OMat, first guess at the structure, which DFT may not use (12 atoms): 8 s on 4 vCPUs (Intel Xeon).", "The learned potential PET-OMat, screening and relaxations of candidate slabs, 3 runs (at most 96 atoms): from 92 s (1 face) to 6.4 min (12 faces) on 16 vCPUs (AMD EPYC), summing to 11 min.", "r²SCAN relaxation in a fixed cell, 5 runs (spin-polarised, cell with vacuum): from 75 s (36 atoms, 36 k-points, 5 steps) to 14 min (72 atoms, 18 k-points, 16 steps) on 16 vCPUs (AMD EPYC), summing to 27 min.", "r²SCAN single point, 10 runs (spin-polarised): from 55 s (12 atoms, 1,134 k-points) to 7.0 min (72 atoms, 45 k-points, cell with vacuum) on 16 vCPUs (AMD EPYC), summing to 31 min.", "Together these used 18 vCPU-hours.", "These runs were for 5 cuts of its faces together."]}}